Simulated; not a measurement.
{"formula": "YSc3Au2", "space_group": "Pmc2_1", "property": "Mössbauer parameters", "of": {"nucleus": "197Au"}, "method": {"name": "r²SCAN", "program": "dft", "known_error": "Those of linear gold(I) were 11 to 38% too small, and those of square-planar gold(III) up to 1.9 mm/s off, most of all where the measured one is near zero."}, "notes": ["Spin–orbit coupling is left out, which can move the gradients at and beside Au. In our tests it moved some heavy elements' by next to nothing, and Bi's in Bi₂Se₃ by over half.", "The line was fitted to shifts from −1.47 to +2.45 mm/s, so one outside that range may be further off."], "values": {"sites": {"Au1": {"isomer_shift_mm_per_s": null, "quadrupole_splitting_mm_per_s": 2.88, "Vzz_1e21_V_per_m2": 25.1, "asymmetry": 0.72, "Vzz_axis": "at 21° to its shortest bond (to Sc)"}, "Au2": {"isomer_shift_mm_per_s": null, "quadrupole_splitting_mm_per_s": 2.66, "Vzz_1e21_V_per_m2": 24.3, "asymmetry": 0.46, "Vzz_axis": "along c (towards a neighbouring Sc)"}}}, "structure": {"cell": {"a": 4.71, "b": 8.415, "c": 6.825}, "sites": [["Y", "2a", 0, 0.0701, 0], ["Sc", "2a", 0, 0.3338, 0.3684], ["Sc", "2b", 0.5, 0.1794, 0.6642], ["Sc", "2b", 0.5, 0.4316, 0.0353], ["Au", "2a", 0, 0.3538, 0.7632], ["Au", "2b", 0.5, 0.1542, 0.267]], "relaxed_in": "r²SCAN", "starting_structure": "a calculated one from the Alexandria database"}, "ground_state": {"method": "r²SCAN", "program": "dft", "energy_above_hull_meV_per_atom": 12, "magnetic_order": "none"}, "notes_on_the_results": {"notes": ["The parameters are for atoms at rest. Velocities are for the γ ray of 77.3 keV. The splitting has the sign of eQVzz, for the ground level's tabulated quadrupole moment Q of +547 mb (Stone, IAEA, INDC(NDS)-0833, 2021). A site's number counts its element's sites in the structure's order.", "At Au1 the isomer shift comes out as +6.73 mm/s.", "At Au2 the isomer shift comes out as +6.64 mm/s.", "By Löwdin's projections in the DFT code, Au1's d orbitals hold 9.50 electrons, and dxy + dx²−y² − (dxz + dyz)/2 − dz² is −0.01, with z along the axis of Vzz; Au2's d orbitals hold 9.50 electrons, and dxy + dx²−y² − (dxz + dyz)/2 − dz² is −0.01, with z along the axis of Vzz. These counts move charge from anions to cations, so they compare only between sites with like neighbours, and to about 0.03 electron. A positive imbalance makes Vzz more positive, but uneven p orbitals, which aren't counted, often outweigh it.", "The isomer shift is against a source in Pt, from the density at the nucleus by a straight line that is fitted to the measured shifts of 12 sites. It misses those by nearly a fifth of their range, so the shift isn't given as a value."]}, "run_times": {"this_property": ["r²SCAN single point with electric field gradients (12 atoms, 700 k-points): 4.5 min on 4 vCPUs (Intel Xeon).", "r²SCAN single point with electric field gradients on a coarser k-mesh as a check (12 atoms, 324 k-points): 40 s on 4 vCPUs (Intel Xeon).", "r²SCAN single point (12 atoms, 324 k-points): 22 s on 16 vCPUs (AMD EPYC).", "Together these used 26 vCPU-minutes."]}}